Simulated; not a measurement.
{"formula": "MnTiTaO6", "space_group": "P4_2nm", "property": "magnetic ordering temperature, exchange couplings and magnons", "method": {"name": "r²SCAN+U (U = 1.7 eV on Mn and 1.4 eV on Ti) fit to collinear orders' energies, with a classical Monte Carlo", "program": "The DFT code and UppASD 6.0.2", "known_error": "On oxides and fluorides with a U it was mostly too low, and came within a quarter of the measured ordering temperature for 7 of 9 in our first test but only 1 of 11 in a second, where it gave 0.1 to 2 times the measured one, and it was far too high for a ferromagnetic iodide."}, "notes": ["These values belong to the calculated collinear order, which may well not be the real one, and another order would have others.", "The couplings are from the energies of collinear orders, with the relaxed crystal held. 14 runs were made, in cells of up to 36 atoms. The k-meshes have 24 to 75 points.", "The model leaves out anisotropy, which can hold a collinear order against a small gain.", "The Curie–Weiss temperature is much rougher than an ordering temperature, and can have the wrong sign where couplings compete.", "A coupling's neighbours are the number of such pairs that an atom of its first site has, on average.", "With the same couplings, quantum spins S would have mean-field and Curie–Weiss temperatures (S + 1)/S times as large as these classical ones.", "With a U the couplings and magnons may still be too strong. Classical spins order too low, which can hide that in the temperature.", "The values leave out spin–orbit coupling.", "The remaining notes are on the crystal's structure and ground state.", "In our tests on oxides, the gap in r²SCAN with a U missed measured ones by 0.5 eV on average, and was about as often too wide as too narrow.", "r²SCAN+U can choose the wrong magnetic order, or give one to a crystal that really has none."], "caution": "Some of these results are doubtful; see the notes after them.", "structure": {"cell": {"a": 4.7, "c": 8.914}, "sites": [["Mn", "2a", 0, 0, 0], ["Ti", "2a", 0, 0, 0.3334], ["Ta", "2a", 0, 0, 0.6651], ["O", "4c", 0.1872, 0.1872, 0.4961], ["O", "4c", 0.1947, 0.1947, 0.1652], ["O", "4c", 0.1962, 0.1962, 0.8322]], "relaxed_in": "r²SCAN+U (U = 1.7 eV on Mn and 1.4 eV on Ti)", "starting_structure": "a calculated one from the Alexandria database"}, "values": {"neel_temperature_K": null, "mean_field_temperature_K": null, "curie_weiss_temperature_K": -41, "model_keeps_the_order": false, "magnon_bandwidth_meV": null, "mean_spins_with_what_they_induce_μB": {"Mn": 4.0}, "chief_couplings": [{"pair": "Mn–Mn", "distance_Å": 4.7, "neighbours": 4, "spins": "half opposed", "J_meV": -0.16}, {"pair": "Mn–Mn", "distance_Å": 5.56, "neighbours": 4, "spins": "half opposed", "J_meV": 0.47}, {"pair": "Mn–Mn", "distance_Å": 5.56, "neighbours": 4, "spins": "half opposed", "J_meV": 0.2}, {"pair": "Mn–Mn", "distance_Å": 6.65, "neighbours": 2, "spins": "opposed", "J_meV": -6.26}, {"pair": "Mn–Mn", "distance_Å": 8.91, "neighbours": 2, "spins": "parallel", "J_meV": -0.13}]}, "ground_state": {"method": "r²SCAN+U", "program": "dft", "energy_above_hull_meV_per_atom": 15, "magnetic_order": "antiferromagnetic"}, "notes_on_the_results": {"notes": ["They are fitted to E = −Σ J e·e over pairs of unit vectors, so a positive J favours parallel spins. There are 5 couplings, out to 8.9 Å, which take in those of longer bonds. The fit has no separate term for 3 bonds within that reach. The fit misses the energies by 0.01 meV per spin, where those energies span 14 meV per spin.", "All of one atom's couplings add up to: Mn +12.3 meV. In such a sum each counts as positive where it favours this order. In the model, parallel spins lie 11 meV per spin above this order, with the structure held.", "Cooled in UppASD, the model ends in a spiral or canted state, 0.26 meV per spin below this order. That gain is 4.0% of the cooled state's energy. In that state the Mn–Mn pairs at 5.56 Å that are opposed in this order have a mean cosine of 0.00, and the Mn–Mn pairs at 5.56 Å that are parallel in this order have a mean cosine of 0.00.", "In a classical Monte Carlo (UppASD) the cooled state orders at 8.3 K, against 49 K in mean field. Since that state isn't the collinear order that was calculated, neither of its temperatures is given as a value. Many other orders have almost the same energy, and the order in which the simulated sample began may only be frozen in, so the Monte Carlo's figure is an upper bound."]}, "run_times": {"this_property": ["r²SCAN+U single point, 5 runs (36 atoms, spin-polarised): from 20 s (24 k-points) to 29 s (32 k-points) on 16 vCPUs (AMD EPYC), summing to 2.1 min.", "r²SCAN+U single point, 9 runs (spin-polarised): from 24 s (18 atoms, 75 k-points) to 64 s (36 atoms, 24 k-points) on 4 vCPUs (AMD EPYC), summing to 6.7 min.", "UppASD, classical Heisenberg Monte Carlo temperature scan with the model's ground state (4 spins and 32 couplings per cell, supercells of some thousands of spins): 52 s on 16 vCPUs (Intel Xeon).", "Together these used 74 vCPU-minutes."]}}